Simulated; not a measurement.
{"formula": "VZn6", "space_group": "Fm-3m", "property": "relaxed structure and formation energy", "method": {"name": "r²SCAN", "program": "dft", "known_error": "On magnetic metals in our tests, it missed measured formation enthalpies by 0.08 eV per atom and volumes by 2% on average. Its competing phases and elements may have used any of our builds. Put on one zero, their energies agreed within 0.13 meV per atom in nine of ten, but about one magnetic run in fifty ended in another state."}, "notes": ["A learned potential took the relaxation's first steps, and DFT finished it. No distortion of lower symmetry was looked for, except any that an order of spins or orbitals brings, so the crystal may be unstable against one.", "The hull is built from a list of measured and predicted phases of these elements, in the same method. Most of those were relaxed by a learned potential and then loosely by DFT, which in a few left the potential's cell as it was.", "In our tests the cohesive energies of 22 transition metals missed by 0.4 eV per atom on average, and a compound carries its elements' errors in proportion.", "The states at the Fermi level are averaged over about 0.1 eV.", "The formation energy is relative to bcc V and hcp Zn.", "Our list of phases has no other structure of this formula, so none was compared.", "r²SCAN can give a metal moments that are too large, or that the real one lacks, and can choose the wrong order."], "values": {"formation_energy_eV_per_atom": -0.017, "energy_above_hull_meV_per_atom": 44, "cohesive_energy_eV_per_atom": 1.95, "band_gap_eV": 0.0, "states_at_fermi_level_per_eV_per_atom": 0.45, "unenhanced_sommerfeld_coefficient_mJ_per_K2_per_mol_of_atoms": 1.07, "density_g_per_cm3": 6.76, "volume_Å3_per_atom": 15.54, "magnetic_order": "ferromagnetic", "kind_of_order_is_decided_in_this_method": true, "net_moment_μB_per_formula_unit": 1.57, "dimensions_of_bonding": 3, "is_polar": false, "nearest_neighbours_Å": {"V–Zn": 2.68, "Zn–Zn": 2.68}, "neighbours": {"V": "12 Zn at 2.68 Å [cuboctahedron]", "Zn": "8 Zn at 2.68 Å and 2 V at 2.68 Å"}, "lowest_mixture_of_other_formulas": [{"formula": "VZn3", "space_group": "Pm-3m", "share_of_atoms": 0.571, "formation_energy_eV_per_atom": -0.106, "structure_is_from": "the Materials Project"}, {"formula": "Zn", "share_of_atoms": 0.429}], "energy_above_that_mixture_meV_per_atom": 44}, "structure": {"cell": {"a": 7.578}, "sites": [["V", "4a", 0, 0, 0], ["Zn", "24d", 0, 0.25, 0.25]], "relaxed_in": "r²SCAN", "before_relaxation": {"source": "a calculated one, made by putting other elements into a structure from the Materials Project or the Crystallography Open Database and relaxing it with the learned potential PET-OMat", "space_group": "Fm-3m", "cell": {"a": 7.67}, "sites": [["V", "4a", 0, 0, 0], ["Zn", "24d", 0, 0.25, 0.25]]}}, "notes_on_the_results": {"notes": ["The relaxed crystal is itself among the listed phases, one from OQMD."]}, "run_times": {"relaxation_and_ground_state": ["r²SCAN single point, 6 runs: from 5 s (7 atoms, 5×5×5 k-mesh, spin-polarised) to 12 s (14 atoms, 216 k-points, spin-polarised, light settings) on 4 vCPUs (AMD EPYC), summing to 44 s.", "r²SCAN single point, 3 runs (spin-polarised): from 7 s (14 atoms, 256 k-points, light settings) to 13 s (28 atoms, 128 k-points, light settings) on 16 vCPUs (AMD EPYC), summing to 31 s.", "r²SCAN relaxation (7 atoms, 7×7×7 k-mesh, spin-polarised, 4 steps): 11 s on 4 vCPUs (AMD EPYC).", "r²SCAN relaxation, 2 runs (14 atoms, spin-polarised): 16 s (245 k-points, 5 steps) and 20 s (392 k-points, 4 steps) on 16 vCPUs (AMD EPYC).", "r²SCAN single point with band energies (7 atoms, 9×9×9 k-mesh, bands at 72 k-points, spin-polarised): 29 s on 4 vCPUs (AMD EPYC).", "Together these used 23 vCPU-minutes."]}}